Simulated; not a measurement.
{"formula": "Rb2BeTe2", "space_group": "Ibam", "property": "Bader charges", "method": {"name": "r²SCAN+rVV10, with Bader's analysis of the density", "program": "our DFT code", "known_error": "In our tests on over 100 crystals, our DFT code's and VASP's mean charges of an element differed by 0.01 e in the median, and by about 0.3 e at most, in perchlorates, where our DFT code's match a calculation with all the electrons."}, "notes": ["A Bader charge is not an oxidation state: in a salt it's usually smaller, and in an alloy it also counts how the atoms share the space.", "Our own script averages the atoms' charges, and gives any maximum of the density on a bond between two like atoms of a non-metal or metalloid to those atoms.", "The values leave out spin–orbit coupling.", "The remaining notes are on the crystal's structure and ground state.", "The gap in r²SCAN+rVV10 is typically 20 to 30% too narrow, by our tests.", "With spin–orbit coupling a gap in r²SCAN+rVV10 is usually too narrow, so it needn't be nearer the real one than the gap without."], "values": {"mean_charges_e": {"Rb": 0.78, "Be": 1.53, "Te": -1.54}, "mean_basin_volumes_Å3": {"Rb": 30.8, "Be": 3.4, "Te": 55.9}}, "structure": {"cell": {"a": 7.391, "b": 14.279, "c": 6.708}, "sites": [["Rb", "8j", 0.1736, 0.3561, 0], ["Be", "4a", 0, 0, 0.25], ["Te", "8j", 0.1727, 0.0969, 0]], "relaxed_in": "r²SCAN+rVV10", "starting_structure": "a calculated one, made by putting other elements into a structure from the Materials Project or the Crystallography Open Database and relaxing it with the learned potential PET-OMat"}, "ground_state": {"method": "r²SCAN+rVV10", "program": "our DFT code", "energy_above_hull_meV_per_atom": 0, "magnetic_order": "none"}, "run_times": {"this_property": ["Our DFT code, r²SCAN+rVV10 single point with Bader charges (10 atoms, 120 k-points): 51 s on 4 vCPUs (Intel Xeon)."]}}